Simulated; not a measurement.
{"formula": "AgInSbS4", "space_group": "Imma", "property": "surface energy and work function", "of": {"face": "(1 0 3)", "terminations": ["3 S, with S at 0.25 Å beneath it as cut", "Sb, with 3 S at 0.75 Å beneath it as cut"]}, "method": {"name": "r²SCAN on a slab", "program": "dft", "known_error": "In our r²SCAN tests, work functions were 0.2 eV too low on average and up to 0.7 (37 faces of 16 crystals), and five elements' mean surface energies within 21% of measurement; compounds' are untested."}, "notes": ["The surface stress is rough: in our test on one face of a metal, it went from 0.8 to 1.9 N/m with the mesh and the thickness.", "The cut breaks 5.1 Sb–S (2.64 to 2.67 Å), 4.1 In–S (2.68 Å) and 2.0 Ag–S (2.50 Å) bonds per nm², for the two new faces together.", "The slab's two sides differ, so its energy and stress are their means, and any pair of numbers is in the order of the terminations.", "The slab is bare and stoichiometric. A learned potential (PET-OMat) chose its cut and starting positions, from which r²SCAN relaxed it, with its middle held. A reconstruction may have been missed, and no other thickness was tried.", "The values leave out spin–orbit coupling."], "caution": "Some of these results are doubtful; see the notes after them.", "values": {"mean_surface_energy_J_per_m2": 0.32, "work_function_eV": [5.95, 5.23], "mean_tensile_surface_stress_averaged_over_directions_N_per_m": 0.2, "outer_atoms_move_out_from_slab_middle_A": [{"S": 0.06}, {"Sb": -0.32}]}, "structure": {"cell": {"a": 7.624, "b": 7.689, "c": 11.083}, "sites": [["Ag", "4e", 0, 0.25, 0.6189], ["In", "4a", 0, 0, 0], ["Sb", "4c", 0.25, 0.25, 0.25], ["S", "8h", 0, 0.0078, 0.2414], ["S", "8i", 0.233, 0.25, 0.0117]], "relaxed_in": "r²SCAN", "starting_structure": "a calculated one from the Alexandria database", "slab": {"atoms": 56, "thickness_A": 13.3, "surface_cell": {"a": 7.69, "b": 13.28, "gamma": 106.8}}}, "ground_state": {"method": "r²SCAN", "program": "dft", "energy_above_hull_meV_per_atom": 38, "magnetic_order": "none"}, "notes_on_the_results": {"notes": ["Relaxing moves S atoms by up to 1.2 Å, so the values are of a face that has rearranged, and may no longer end as it was cut.", "The atoms of so soft a crystal can stay where the learned potential left them, with forces under the limit, so the outer atoms' moves are unsure.", "Another cut of this face gives 0.26 J/m², as the mean of its two sides.", "Another cut of this face gives 0.31 J/m²."]}, "run_times": {"this_property": ["The learned potential PET-OMat, first guess at the structure, which DFT may not use (14 atoms): 8 s on 4 vCPUs (AMD EPYC).", "The learned potential PET-OMat, screening and relaxations of candidate slabs, 3 runs (at most 112 atoms): from 97 s (1 face) to 7.8 min (12 faces) on 16 vCPUs (Intel Xeon), summing to 11 min.", "r²SCAN relaxation in a fixed cell, 6 runs (cell with vacuum): from 34 s (28 atoms, 25 k-points, 6 steps) to 4.0 min (112 atoms, 9 k-points, 9 steps) on 16 vCPUs (AMD EPYC), summing to 14 min.", "r²SCAN single point, 12 runs: from 43 s (14 atoms, 800 k-points) to 3.7 min (112 atoms, 20 k-points, cell with vacuum) on 16 vCPUs (AMD EPYC), summing to 21 min.", "Together these used 12 vCPU-hours.", "These runs were for 6 cuts of its faces together."]}}